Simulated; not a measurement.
{"formula": "LaPtGe3", "space_group": "P2/m", "property": "Bader charges", "method": {"name": "r²SCAN, with Bader's analysis of the density", "program": "our DFT code", "known_error": "In our tests on over 100 crystals, our DFT code's and VASP's mean charges of an element differed by 0.01 e in the median, and by about 0.3 e at most, in perchlorates, where our DFT code's match a calculation with all the electrons."}, "notes": ["Sites are numbered by element in the order of the structure's list, and are given only where an element's atoms differ by 0.05 e or more.", "A Bader charge is not an oxidation state: in a salt it's usually smaller, and in an alloy it also counts how the atoms share the space.", "Our own script averages the atoms' charges, and gives any maximum of the density on a bond between two like atoms of a non-metal or metalloid to those atoms.", "Electrons between the atoms, as in an electride, count as an atom's unless the density has a maximum there.", "The values leave out spin–orbit coupling."], "caution": "The crystal's structure or ground state is in some doubt; see the notes after the results.", "structure": {"cell": {"a": 4.351, "b": 4.301, "c": 11.436, "beta": 100.71}, "sites": [["La", "2m", 0.1699, 0, 0.3347], ["Pt", "2n", 0.4161, 0.5, 0.7787], ["Ge", "2m", 0.3721, 0, 0.8935], ["Ge", "2n", 0.0428, 0.5, 0.1091], ["Ge", "2n", 0.2782, 0.5, 0.5594]], "relaxed_in": "r²SCAN", "starting_structure": "a calculated one from the Alexandria database"}, "values": {"mean_charges_e": {"La": 1.56, "Pt": -1.21, "Ge": -0.12}, "charges_of_unlike_sites_e": {"Ge1": 0.09, "Ge2": 0.15, "Ge3": -0.59}, "mean_basin_volumes_Å3": {"La": 21.8, "Pt": 23.4, "Ge": 20.0}}, "ground_state": {"method": "r²SCAN", "program": "our DFT code", "energy_above_hull_meV_per_atom": 54, "magnetic_order": "none"}, "notes_on_the_results": {"notes": ["The remaining notes are on the crystal's structure and ground state.", "Another structure of this formula, one built by analogy with a form of LaNiGe₃, in space group I4mm, lies 43 meV per atom below the crystal."]}, "run_times": {"this_property": ["Our DFT code, r²SCAN single point with Bader charges (10 atoms, 420 k-points): 26 s on 16 vCPUs (Intel Xeon)."]}}